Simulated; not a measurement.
{"formula": "Ca2TiSnSi2O10", "space_group": "P-1", "property": "point defect", "of": {"defect": "Sb on Sn's site"}, "method": {"name": "r²SCAN supercell at one k-point, searched from several starting structures in PBEsol, relaxed in VASP, given its energies by single points in our DFT code, corrected for its size, and set against HSE06's band edges", "program": "VASP 6.6.1 for the supercells' structures, with our DFT code for their energies, our DFT code for the band edges and the permittivity, and pydefect 0.10.1 for the correction", "known_error": "Twenty donors' levels were 0.15 eV from measured ones on average, but the seven deeper than 0.1 eV were 0.4 off and the worst 1.4; formation energies were 0.5 eV off for Schottky and Frenkel pairs, nearly all in halides, and a like calculation of neutral oxygen vacancies was 0.8 eV off. All those tests but the oxygen vacancies' had VASP's energies for the supercells, and not our DFT code's. The cells weren't relaxed again in our DFT code, which would usually change the energies only slightly. A capture's relaxation and emission peak are more sensitive to that."}, "notes": ["Charges from +1 to −1 were calculated, in a supercell of 80 atoms whose images lie 10.1 Å apart. There, at one mean-value k-point, away from Γ, VASP relaxed eleven defect structures with PBEsol, and then, with r²SCAN, the best at each charge that the defect held. A relaxation stops, often at its first step in the second functional, once it is predicted to gain under 4 meV more in the first or 8 meV in the second, and that gain is counted. One that runs out of steps may have up to 50 meV left. The size correction (after Kumagai and Oba) uses a static permittivity of 11 to 21 by axis.", "Only the nearest neighbours are listed, so longer bonds may be left out. In such a compound of Ti, HSE06's gap may be too wide as well as too narrow, and the levels' depths err with it. The edges' error also passes into the formation energies of charged states, and of those with a shallow or localised carrier.", "The remaining notes are on the crystal's structure and ground state.", "In a wide-gap oxide of Ti, V, Nb, Ta, Mo or W, the gap in r²SCAN is typically 0 to 15% below the measured edge of absorption, by our tests."], "caution": "Some of these results are doubtful; see the notes after them.", "values": {"host_band_gap_eV": 5.05, "stable_charges": [1, 0, -1], "transition_levels": [{"charges": "+1/0", "above_valence_band_eV": 3.88, "below_conduction_band_eV": 1.16, "kind": "electron localised at the defect"}, {"charges": "0/-1", "above_valence_band_eV": null, "below_conduction_band_eV": null}], "formation_energy_with_fermi_level_at_valence_band_top_eV": {"+1": -3.24, "0": 0.64, "-1": 5.6}, "formation_energy_with_fermi_level_in_mid_gap_eV": -0.72, "growth_for_these_energies": {"favours_the_defect": "most", "chemical_potentials_from_elements_at_0_K_eV": {"Sb": -0.29, "Sn": -1.33}, "in_equilibrium_with": ["solid CaSnSiO₅ from the Materials Project", "solid Sb₂O₃ from the Materials Project", "solid Ca₂Sb₂O₇ from the Materials Project", "solid CaSiO₃ from the Materials Project", "solid Sb₂Si₃O₉ from the Materials Project"]}, "unpaired_electrons": {"+1": 0, "0": 1, "-1": 0}, "capture_of_a_carrier": {"charge_before": 0, "captures": "hole", "zero_phonon_line_eV": 3.88, "relaxation_energy_eV": 0.99, "mean_phonon_energy_meV": 83, "huang_rhys_factor": 11.9, "classical_barrier_to_nonradiative_capture_eV": 2.1, "emission_peak_if_radiative_eV": 2.89, "emission_width_at_300_K_eV": 0.71}}, "structure": {"cell": {"a": 5.462, "b": 5.534, "c": 7.132, "alpha": 104.47, "beta": 103.35, "gamma": 106.02}, "sites": [["Ca", "2i", 0.3334, 0.6666, 0.2245], ["Ti", "1a", 0, 0, 0], ["Sn", "1b", 0, 0, 0.5], ["Si", "2i", 0.3211, 0.6837, 0.7513], ["O", "2i", 0.0799, 0.9243, 0.2405], ["O", "2i", 0.1001, 0.6843, 0.8735], ["O", "2i", 0.2682, 0.3871, 0.5994], ["O", "2i", 0.3222, 0.8879, 0.6206], ["O", "2i", 0.386, 0.2418, 0.0783]], "relaxed_in": "r²SCAN", "starting_structure": "a calculated one from the Materials Project"}, "ground_state": {"method": "r²SCAN", "program": "our DFT code", "energy_above_hull_meV_per_atom": 1, "magnetic_order": "none"}, "notes_on_the_results": {"notes": ["Aligned by the mean electrostatic potential, HSE06's valence-band top lies 0.78 eV below r²SCAN's, and its conduction-band bottom 0.61 eV above r²SCAN's, whose gap is 3.66 eV with the supercell's settings. These values leave out spin–orbit coupling, which hardly changes the ground state's gap. Unless it is said below, a deep level stays put while those edges move, so its depth changes by that edge's shift.", "The formation energies and levels are from single points in our DFT code with r²SCAN, at the same k-point, on the structures that VASP relaxed: the perfect cell's and the defect's at charges of +1, 0 and −1, and also as the trapped electron distorts it. The elements' energies are our DFT code's too, as the chemical potentials are. The structures, the spins, the orbitals that decide which states count and the relaxation that follows a capture are VASP's. So are r²SCAN's own gap and band edges above, and the energy by which the perfect crystal traps a carrier, which therefore compares only roughly with the energies here.", "At the level (+1/0) the electron is localised on a single Ti (one with 6 O neighbours). Its energy is taken from the orbital that it fills, in the distorted cell with that orbital empty, since r²SCAN would spread it out, and moves with the conduction-band bottom from r²SCAN to HSE06. The level (0/−1) isn't settled, since if the localised electron comes out too deep, it comes out too near the conduction band. The crossing (+1/−1) doesn't depend on that, and lies 4.42 eV above the valence-band top.", "At a charge of +1, it has 6 O at 1.89 to 2.03 Å, where Sn had 6 O at 1.97 to 2.10 Å. At a charge of −1, it has 6 O at 2.09 to 2.27 Å, where Sn had 6 O at 1.97 to 2.10 Å. At a charge of 0 the defect has the localised electron. 90% of its orbital is on one Ti. The Ti's 6 bonds to O, of 1.82 to 2.02 Å, lengthen by between 0.02 and 0.13 Å.", "These energies put the crystal 1 meV per atom above its competing phases of other formulas, which is within the functional's error, so it is taken as level with them, which narrows the chemical potentials' range or fixes them.", "At a charge of 0 the defect can capture a hole from the valence-band top, which frees 3.88 eV. The atoms then move, by 2.5 amu^½ Å in mass-weighted distance, and give 0.99 eV to phonons, so the emission peaks at 2.89 eV. Of that relaxation, 0.40 eV is the correction for the cell's size, mostly for the ions' polarisation beyond it. The motion and its forces are only those within the cell. By the forces that set off that motion, the phonons' mean energy is 83 meV, and so the Huang–Rhys factor is 12. That makes the band 0.68 eV wide at half its height in the cold, and 0.71 eV at 300 K. The two states' parabolas cross 2.1 eV up, which is the classical barrier to capture without light. Any error in HSE06's gap passes into these energies. Stiff modes rule the phonons' mean energy, so the Huang–Rhys factor is a lower bound. The hole is taken from its band's edge, though by this method it first traps itself in this crystal, by 1.06 eV, which would lower the zero-phonon line by as much. In our tests in GaN, this method's emission peaks were 0.15 to 0.9 eV too low.", "By this method an electron also traps itself in the perfect crystal, by 0.92 eV, so no more than the rest of its depth binds it to the defect.", "These numbers aren't settled, and are only for information. Counted from the valence-band top, the runs put the level (0/−1) at 4.96 eV.", "O₂ is taken as no richer than at 1000 K and 1 bar, and all else is at 0 K. With the Fermi level less than 3.24 eV above the valence-band top its energy is below zero, so it would form until it had pushed the Fermi level back."]}, "run_times": {"this_property": ["Our DFT code, r²SCAN single point (16 atoms, 60 k-points): 14 s on 4 vCPUs (Intel Xeon).", "Our DFT code, HSE06 single point with band energies (16 atoms, 36 k-points, bands at 6 k-points): 74 s on 16 vCPUs (AMD EPYC).", "Our DFT code, r²SCAN single point with band energies (16 atoms, 120 k-points, bands at 4 k-points): 10 s on 16 vCPUs (AMD EPYC).", "Our DFT code, r²SCAN DFPT Γ-point phonons, permittivity and Born charges with their ground state (16 atoms, 60 k-points, further k-points of its own for the field's response): 32 s on 16 vCPUs (AMD EPYC).", "pydefect, finite-size charge corrections, 17 runs: 2 to 5 s each on 4 vCPUs (AMD EPYC), summing to 44 s.", "Our DFT code, r²SCAN single point, 5 runs (80 atoms, 1 k-point): from 17 s (charged cell) to 89 s (spin-polarised) on 4 vCPUs (Intel Xeon), summing to 3.1 min.", "Our DFT code, r²SCAN single point with band energies (16 atoms, 120 k-points, bands at 15 k-points): 30 s on 4 vCPUs (Intel Xeon).", "Its runs, timed or not, include those on the perfect crystal, and any on an element, but not those behind its hull of competing phases."]}}